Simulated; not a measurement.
{"material": "amorphous SiO₂/largely crystalline HfO₂ with an oxide layer of 50% Ce and 50% Y", "family": "dipole layers between amorphous silica and largely crystalline hafnia", "design": {"dopant": "Y", "codopant": "Ce", "share": 50}, "added_cations_1e14_per_cm2": {"Ce": 3.63, "Y": 3.63}, "method": "Learned potentials made this structure. NEP89 quenched the two films, and PET-MAD relaxed them, and then, with every mass set to 25 u, melted the middle of the stack at 5000 K, held it at 3200 K for 4.5 ps, cooled it to 1400 K in 9 ps and then to 100 K, and relaxed it. r²SCAN at 500 eV (PAW, Γ point, dipole correction) then relaxed it for up to 12 steps, towards 0.12 eV/Å. Atoms tagged 0 stayed where the potentials put them, and those tagged 2 moved as one body. The undoped stacks' and crystalline oxides' values were calculated beforehand in the DFT code, with the same PAW files. A threshold shift is the vacuum step of a blank, which is the same stack with a layer of HfO₂, less this stack's.", "check_against_measurements": "This method missed its check: for six elements, differences between mean shifts were 0.32 V off, where 0.25 was allowed and predicting no change gives 0.44. That supports a large change's direction, and not its size. The other quantities are unchecked. No measured shift was compared for Ce. Measured with Y alone, in other stacks: −0.14 V for 0.1 nm of its oxide, and −0.22 V for 0.7 nm (Zheng et al., IEEE Transactions on Electron Devices, 2022).", "limits": "There is no silicon channel, gate metal or fixed charge, and the layer was put at the interface by hand. The potentials have no explicit long-range electrostatics. PET-MAD's energies favour large dipoles more than r²SCAN's do, so it probably exaggerates differences between layers. The slab's free faces can set its gap. The melt's height is fixed by an assumed volume for each oxide, which the added thickness mostly repeats.", "note": "This is one small glass. Its step scatters from glass to glass by 0.6 to 1.2 V, depending on the layer, so only the mean of many is a prediction. A state's shares are as the DFT code divides it among the atoms, and another division would give other shares.", "zero_of_the_shifts": "The blank only adds HfO₂ to HfO₂, which should shift nothing, yet its vacuum step lies 0.26 ± 0.05 V from that of the stack with no layer, for an unknown cause. So the zero of these shifts is unsure by about that much, and those from the blank were mostly more negative than the measured ones.", "threshold_shift_of_all_cells_V": {"mean": -0.413, "standard_error": 0.062, "cells": 125, "mean_from_the_stack_with_no_layer": -0.145}, "r2SCAN": {"vacuum_step_hafnia_less_silica_eV": -0.984, "slab_gap_eV": 1.284, "highest_filled_state_shares": {"O": 0.94, "Si": 0.0, "Hf": 0.05, "Y": 0.0, "Ce": 0.0}, "lowest_empty_state_shares": {"O": 0.04, "Si": 0.0, "Hf": 0.0, "Y": 0.0, "Ce": 0.96}, "threshold_shift_V": 0.009, "largest_force_left_eV_per_angstrom": 0.099, "dopants": {"Ce": {"effective_coordination_number": 4.94, "oxygen_bond_angstrom": 2.218, "share_of_its_oxygens_on_Si": 0.47, "share_of_its_oxygens_on_Hf": 0.53}, "Y": {"effective_coordination_number": 5.54, "oxygen_bond_angstrom": 2.302, "share_of_its_oxygens_on_Si": 0.32, "share_of_its_oxygens_on_Hf": 0.68}}, "Si_O_Si_bridges": 41, "oxygens_on_one_Si": 14, "O_O_bonds": 0}, "structure_from_the_learned_potentials": {"cell_angstrom": [10.5, 10.5, 30.0], "elements": "O O O O O O Si O Si Si Si O O O O O Si Si Si O O O O O O Si Si Si O O O Si O O O O Si O O O O Si O O O O Si Si O O Si Si O O Si O O O O O Si Si Si Si O O O Si O O O Si O O Hf O O Hf O Hf O O O Hf O Hf O O O O Hf O Hf Hf Hf Hf O O O O O O Hf O O O Hf O Hf O O O O Hf O O Hf Hf O O O Hf O O Hf O Hf O O O Hf Hf O O O Hf Hf O O O O Hf O O O O Y O Y Ce Ce O O O O O O O Y O O Y Ce O O Ce", "tags": "1011100110110100010100100110001000010111100100001000111100111110010101012111221222212211122121112112112221111211222212122112211221112212211122211111111111111111111111", "positions_angstrom": [[7.95, 2.548, 10.176], [5.072, 6.774, 6.743], [5.315, 6.426, 10.317], [9.842, 5.84, 12.464], [1.377, 8.299, 12.18], [7.881, 7.636, 6.406], [1.552, 8.604, 6.748], [2.273, 7.517, 16.77], [4.245, 5.26, 10.042], [4.148, 9.952, 6.581], [7.932, 9.441, 11.434], [4.9, 8.603, 16.768], [2.979, 3.093, 6.65], [6.348, 6.358, 16.933], [3.766, 5.393, 8.473], [9.77, 1.144, 8.838], [4.413, 2.364, 6.882], [7.005, 9.573, 14.388], [8.202, 1.289, 9.242], [4.894, 3.882, 10.622], [1.189, 4.68, 8.232], [5.832, 3.13, 6.574], [9.342, 8.63, 11.362], [2.469, 7.542, 7.613], [9.342, 5.638, 5.685], [3.598, 8.034, 17.634], [2.738, 1.55, 11.972], [9.357, 4.074, 6.132], [6.7, 7.83, 8.598], [0.802, 9.751, 7.612], [2.924, 5.512, 10.926], [0.252, 5.694, 9.093], [4.373, 0.968, 6.034], [9.897, 6.681, 8.093], [2.63, 5.498, 6.15], [7.929, 4.303, 11.944], [3.447, 0.871, 9.035], [6.705, 8.417, 11.174], [0.74, 9.756, 10.117], [6.385, 2.353, 12.284], [0.706, 6.939, 10.127], [7.42, 2.819, 6.854], [1.883, 1.278, 8.852], [5.2, 4.656, 13.18], [0.444, 3.66, 6.044], [4.423, 2.023, 8.47], [1.805, 4.212, 6.775], [0.62, 0.262, 8.851], [7.994, 6.348, 10.353], [3.784, 10.035, 8.174], [9.432, 7.019, 6.553], [6.34, 7.835, 7.02], [1.468, 2.609, 11.873], [10.002, 4.729, 10.175], [6.668, 7.232, 10.093], [3.949, 6.792, 18.629], [8.34, 2.939, 5.446], [7.462, 1.465, 7.787], [5.365, 0.806, 16.821], [3.491, 0.841, 10.673], [5.127, 3.382, 12.193], [8.889, 5.356, 11.241], [4.719, 10.079, 15.993], [3.541, 6.37, 7.198], [8.438, 3.956, 7.53], [7.833, 0.007, 10.194], [2.795, 9.296, 5.876], [7.895, 2.686, 11.81], [5.598, 9.187, 6.456], [7.656, 9.986, 12.944], [0.24, 7.899, 6.009], [0.402, 8.383, 10.911], [7.801, 3.108, 22.536], [1.046, 6.809, 14.376], [2.65, 6.78, 20.443], [5.403, 9.992, 14.51], [7.801, 10.109, 22.537], [3.963, 1.354, 23.033], [3.706, 7.034, 14.472], [1.297, 6.603, 24.129], [7.845, 1.356, 24.494], [10.329, 6.605, 22.735], [10.328, 3.105, 22.737], [0.25, 3.096, 17.264], [2.592, 4.854, 24.505], [1.298, 3.103, 24.129], [7.389, 1.851, 19.64], [4.14, 4.863, 16.196], [3.585, 1.501, 20.902], [7.844, 4.855, 24.492], [6.552, 3.102, 24.123], [1.511, 0.486, 19.447], [9.215, 4.854, 23.021], [2.624, 3.151, 20.256], [5.437, 5.104, 18.179], [8.16, 6.501, 20.368], [0.151, 1.353, 24.549], [10.076, 1.151, 17.423], [5.321, 10.242, 19.978], [5.405, 1.352, 24.554], [2.122, 0.458, 13.01], [7.736, 10.201, 15.7], [1.298, 10.102, 24.129], [0.151, 4.854, 24.551], [2.551, 6.607, 22.547], [3.035, 9.362, 18.364], [0.015, 9.75, 20.048], [9.092, 4.817, 20.874], [9.164, 2.941, 20.061], [10.327, 10.103, 22.738], [0.785, 5.167, 16.746], [6.492, 5.75, 19.743], [5.076, 10.103, 22.742], [6.552, 6.602, 24.122], [2.592, 1.357, 24.506], [5.404, 8.352, 24.554], [2.452, 5.77, 15.465], [9.215, 1.354, 23.021], [6.132, 3.389, 17.422], [2.55, 3.108, 22.546], [7.802, 6.607, 22.536], [0.25, 6.985, 17.764], [0.707, 3.172, 19.537], [2.592, 8.356, 24.503], [3.964, 8.353, 23.032], [8.903, 8.477, 20.862], [3.26, 10.069, 20.3], [5.405, 4.853, 24.554], [7.844, 8.355, 24.491], [9.461, 7.162, 16.121], [1.305, 0.09, 17.181], [7.177, 10.49, 20.317], [0.15, 8.352, 24.551], [5.076, 3.103, 22.742], [1.119, 6.236, 19.36], [6.552, 10.102, 24.123], [9.215, 8.353, 23.021], [7.8, 9.884, 18.564], [8.937, 3.378, 18.157], [3.939, 8.264, 20.977], [5.076, 6.602, 22.74], [3.963, 4.853, 23.033], [2.55, 10.109, 22.547], [3.39, 4.918, 20.916], [1.847, 4.298, 14.188], [3.12, 10.267, 15.832], [7.698, 8.188, 16.97], [1.45, 8.604, 20.659], [4.138, 2.658, 16.77], [2.006, 8.864, 14.124], [9.626, 5.454, 14.839], [3.886, 2.459, 12.686], [0.202, 9.026, 18.132], [10.084, 3.121, 15.356], [0.633, 10.213, 15.215], [8.899, 6.932, 18.6], [9.071, 1.958, 12.596], [9.462, 1.03, 20.843], [7.59, 1.485, 17.413], [7.671, 5.059, 14.774], [1.992, 2.039, 16.962], [0.266, 1.64, 13.828], [1.47, 4.952, 12.245], [7.037, 7.96, 14.657], [3.744, 3.606, 18.681], [5.752, 6.05, 14.752]]}, "structure_after_r2SCAN": {"cell_angstrom": [10.5, 10.5, 30.0], "elements": "O O O O O O Si O Si Si Si O O O O O Si Si Si O O O O O O Si Si Si O O O Si O O O O Si O O O O Si O O O O Si Si O O Si Si O O Si O O O O O Si Si Si Si O O O Si O O O Si O O Hf O O Hf O Hf O O O Hf O Hf O O O O Hf O Hf Hf Hf Hf O O O O O O Hf O O O Hf O Hf O O O O Hf O O Hf Hf O O O Hf O O Hf O Hf O O O Hf Hf O O O Hf Hf O O O O Hf O O O O Y O Y Ce Ce O O O O O O O Y O O Y Ce O O Ce", "tags": "1011100110110100010100100110001000010111100100001000111100111110010101012111221222212211122121112112112221111211222212122112211221112212211122211111111111111111111111", "positions_angstrom": [[7.935, 2.508, 10.214], [5.072, 6.774, 6.743], [5.193, 6.5, 10.324], [9.89, 5.906, 12.363], [1.308, 8.355, 12.155], [7.881, 7.636, 6.406], [1.552, 8.604, 6.748], [2.306, 7.856, 16.493], [4.201, 5.26, 10.048], [4.148, 9.952, 6.581], [7.928, 9.413, 11.281], [4.972, 8.907, 16.498], [2.979, 3.093, 6.65], [6.468, 6.656, 16.715], [3.766, 5.393, 8.473], [9.77, 1.144, 8.838], [4.413, 2.364, 6.882], [7.053, 9.793, 14.151], [8.202, 1.289, 9.242], [4.961, 3.914, 10.581], [1.189, 4.68, 8.232], [5.832, 3.13, 6.574], [9.306, 8.561, 11.208], [2.469, 7.542, 7.613], [9.342, 5.638, 5.685], [3.665, 8.348, 17.349], [2.766, 1.589, 11.955], [9.357, 4.074, 6.132], [6.7, 7.83, 8.598], [0.802, 9.751, 7.612], [2.862, 5.387, 10.936], [0.252, 5.694, 9.093], [4.373, 0.968, 6.034], [9.897, 6.681, 8.093], [2.63, 5.498, 6.15], [8.055, 4.255, 12.002], [3.447, 0.871, 9.035], [6.68, 8.392, 11.161], [0.744, 9.761, 10.109], [6.402, 2.388, 12.329], [0.75, 6.953, 10.065], [7.42, 2.819, 6.854], [1.883, 1.278, 8.852], [5.234, 4.728, 13.118], [0.444, 3.66, 6.044], [4.423, 2.023, 8.47], [1.805, 4.212, 6.775], [0.62, 0.262, 8.851], [7.873, 6.245, 10.366], [3.784, 10.035, 8.174], [9.432, 7.019, 6.553], [6.34, 7.835, 7.02], [1.464, 2.625, 11.933], [9.955, 4.72, 10.106], [6.605, 7.201, 10.082], [4.0, 7.097, 18.32], [8.34, 2.939, 5.446], [7.462, 1.465, 7.787], [5.388, 1.147, 16.43], [3.503, 0.864, 10.668], [5.171, 3.442, 12.16], [8.907, 5.339, 11.208], [4.77, 10.361, 15.689], [3.541, 6.37, 7.198], [8.438, 3.956, 7.53], [7.793, -0.065, 10.033], [2.795, 9.296, 5.876], [7.92, 2.657, 11.84], [5.598, 9.187, 6.456], [7.719, 10.117, 12.714], [0.24, 7.899, 6.009], [0.39, 8.358, 10.844], [7.863, 3.461, 22.204], [1.186, 6.505, 14.062], [2.748, 7.11, 20.138], [5.44, 10.168, 14.211], [7.862, 10.462, 22.205], [4.024, 1.707, 22.702], [3.7, 7.253, 14.297], [1.359, 6.956, 23.797], [7.907, 1.709, 24.162], [10.391, 6.958, 22.403], [10.39, 3.458, 22.405], [0.378, 3.354, 16.96], [2.654, 5.207, 24.173], [1.359, 3.456, 23.797], [7.451, 2.187, 19.331], [4.33, 5.273, 16.07], [3.655, 1.86, 20.565], [7.906, 5.208, 24.16], [6.614, 3.456, 23.791], [1.566, 0.818, 19.128], [9.276, 5.207, 22.689], [2.696, 3.489, 19.907], [5.517, 5.361, 17.912], [8.184, 6.831, 20.077], [0.213, 1.707, 24.217], [10.181, 1.439, 16.827], [5.402, 10.582, 19.653], [5.467, 1.706, 24.222], [2.161, 0.484, 12.962], [7.766, 10.503, 15.417], [1.36, 10.456, 23.797], [0.212, 5.208, 24.219], [2.613, 6.96, 22.215], [3.096, 9.664, 18.086], [0.109, 10.089, 19.836], [9.15, 5.161, 20.526], [9.213, 3.282, 19.719], [10.389, 10.456, 22.406], [0.846, 5.449, 16.596], [6.532, 6.054, 19.494], [5.137, 10.456, 22.41], [6.613, 6.955, 23.79], [2.654, 1.71, 24.174], [5.466, 8.705, 24.222], [2.53, 5.936, 15.441], [9.277, 1.707, 22.69], [6.19, 3.662, 17.112], [2.612, 3.461, 22.214], [7.864, 6.96, 22.204], [0.299, 7.321, 17.553], [0.764, 3.476, 19.153], [2.654, 8.709, 24.171], [4.026, 8.706, 22.7], [8.949, 8.84, 20.524], [3.357, 10.417, 19.999], [5.466, 5.206, 24.222], [7.906, 8.708, 24.159], [9.629, 7.523, 15.834], [1.425, 0.328, 16.943], [7.257, 10.822, 20.0], [0.212, 8.705, 24.219], [5.137, 3.456, 22.41], [1.184, 6.557, 19.12], [6.614, 10.455, 23.792], [9.277, 8.706, 22.689], [7.837, 10.228, 18.231], [9.028, 3.6, 17.773], [4.035, 8.61, 20.647], [5.138, 6.956, 22.408], [4.024, 5.206, 22.701], [2.612, 10.463, 22.215], [3.487, 5.242, 20.571], [2.525, 4.262, 14.326], [3.167, 10.499, 15.561], [7.797, 8.49, 16.722], [1.545, 8.934, 20.386], [4.181, 3.013, 16.314], [2.122, 8.946, 13.984], [9.554, 5.73, 14.662], [3.908, 2.525, 12.626], [0.235, 9.347, 17.924], [10.358, 3.53, 14.918], [0.704, 10.17, 15.056], [8.941, 7.211, 18.296], [9.08, 1.883, 12.596], [9.54, 1.393, 20.514], [7.592, 1.787, 17.09], [7.613, 5.265, 14.594], [2.108, 2.272, 16.697], [0.226, 1.589, 13.856], [1.618, 4.818, 12.496], [7.142, 8.193, 14.464], [3.783, 3.909, 18.312], [5.783, 6.333, 14.552]]}, "run_times": ["melt and quench of 2 cells with the learned potential PET-MAD, 64 runs (166 atoms): 2,122 to 6,489 s each on 4 vCPUs (AMD EPYC, Intel Xeon).", "r²SCAN relaxation, 128 runs (166 atoms): 437 to 18,633 s each on 16 vCPUs (AMD EPYC, Intel Xeon).", "HSE06 single point, 4 runs (166 atoms): 492 to 839 s each on 16 vCPUs (AMD EPYC)."]}